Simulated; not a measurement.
{"formula": "BaNbO2N", "space_group": "P4mm", "property": "piezoelectric response", "method": {"name": "r²SCAN, from the Berry phases and stresses of strained cells, the Born charges and the vibrations at Γ, at 0 K", "program": "dft", "known_error": "In our tests of r²SCAN on three crystals like wurtzite, d₃₃ was 2 to 20% from the measured one, and a soft crystal's coefficients, or those whose electrons' and atoms' parts largely cancel, can be much further off."}, "notes": ["The coefficients are the independent ones of one domain, in Voigt's notation, with x along a and y in the plane of a and b. e is for a held strain, and d for a free crystal. Both change sign in the inverted crystal.", "The remaining notes are on the crystal's structure and ground state.", "The gap in r²SCAN is typically 20 to 30% too narrow, by our tests."], "structure": {"cell": {"a": 4.051, "c": 4.468}, "sites": [["Ba", "1a", 0, 0, 0], ["Nb", "1b", 0.5, 0.5, 0.4876], ["O", "2c", 0.5, 0, 0.5597], ["N", "1b", 0.5, 0.5, 0.0855]], "relaxed_in": "r²SCAN", "starting_structure": "a calculated one from the Open Quantum Materials Database"}, "values": {"largest_longitudinal_e_C_per_m2": 2.83, "largest_longitudinal_d_pC_per_N": 62.2, "largest_shear_d_pC_per_N": 52.8, "size_of_hydrostatic_d_pC_per_N": 38.7, "largest_longitudinal_g_mV_m_per_N": 208, "largest_thickness_coupling_k2_percent": 42.6, "largest_shear_thickness_coupling_k2_percent": 20.7, "largest_clamped_film_e31f_C_per_m2": 2.65, "largest_harvesting_figure_GPa": 28.3, "e_C_per_m2": {"e15": -2.15, "e31": -0.43, "e33": -2.77}, "d_pC_per_N": {"d15": -26.9, "d31": 11.7, "d33": -62.2}, "elastic_constants_GPa": {"C11": 292, "C12": 109, "C13": 82.5, "C33": 75.6, "C44": 79.9, "C66": 106}}, "ground_state": {"method": "r²SCAN", "program": "dft", "energy_above_hull_meV_per_atom": 25, "magnetic_order": "none"}, "notes_on_the_results": {"notes": ["The longitudinal e is largest in size along any direction 26° from c, at −2.83 C/m². Of that, +0.17 comes from the electrons with the atoms held, and −3.00 from the atoms' shifts.", "A plate's most nearly longitudinal thickness vibration has a coupling k² of up to 42.6%, with the plate's normal along c. Along it, the static permittivity with the cell held is 15.4, and the stiffness against stretching is 76 GPa. A shear thickness vibration's k² is up to 20.7%, with the normal along (x, y, z) = (0.35, 0.35, 0.87). Its motion is along (x, y, z) = (−0.45, −0.45, 0.77), with an e of 1.30 C/m² in size and a stiffness at zero field of 31.9 GPa. The static permittivity along that normal is 23.1.", "In a film that its substrate holds in the plane, the transverse coefficient e₃₁,f, which is the charge on its faces for a stretch in the plane, is up to 2.65 C/m² in size, with the film's normal along (x, y, z) = (0.21, 0.21, 0.96). With that normal, e₃₁,f is +2.65 C/m² for a stretch along (x, y, z) = (0.71, −0.71, 0.00), against +2.06 for one across that. Of the +2.65, −1.05 comes from the electrons with the atoms held, and +3.70 from the atoms' shifts. The harvesting figure e₃₁,f²/ε is up to 28.3 GPa, with the normal along c, where e₃₁,f is 2.59 C/m² in size and the film's relative permittivity is 26.9.", "In size, the largest longitudinal d is 62.2 pC/N, along c. The largest voltage coefficient g of a plate with electrodes on its faces, which is d over the free crystal's permittivity, both along its normal, is 208 mV m/N, along c. The largest shear coefficient of any cut is 52.8 pC/N in size, with the field along any direction 41° from c, and the shear in a plane that contains the field. The hydrostatic coefficient, which is the polarisation that an equal pressure on all sides gives, is 38.7 pC/N in size. For a field along the polar axis, in whichever sense gives the larger result, the least of the three principal strain coefficients is −11.7 pC/N.", "The remaining notes are on the crystal's structure and ground state.", "The crystal lies 25 meV per atom above another structure of this formula, one from our own calculations in space group Pmc2_1."]}, "run_times": {"this_property": ["r²SCAN DFPT Γ-point phonons, permittivity and Born charges with their ground state (5 atoms, 192 k-points, further k-points of its own for the field's response): 41 s on 4 vCPUs (AMD EPYC).", "r²SCAN single point with Berry-phase polarisation, 5 runs (5 atoms, 6×6×6 k-mesh): 7 to 11 s each on 4 vCPUs (AMD EPYC), summing to 46 s.", "Together these used 5.8 vCPU-minutes."]}}